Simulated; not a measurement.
{"formula": "ZnNiTi(PO4)3", "space_group": "R3c", "property": "Bader charges", "method": {"name": "r²SCAN+U (U = 2.4 eV on Ni and 1.4 eV on Ti), with Bader's analysis of the density", "program": "our DFT code", "known_error": "In our tests on over 100 crystals, our DFT code's and VASP's mean charges of an element differed by 0.01 e in the median, and by about 0.3 e at most, in perchlorates, where our DFT code's match a calculation with all the electrons."}, "notes": ["Sites are numbered by element in the order of the structure's list, and are given only where an element's atoms differ by 0.05 e or more.", "A Bader charge is not an oxidation state: in a salt it's usually smaller, and in an alloy it also counts how the atoms share the space.", "Our own script averages the atoms' charges, and gives any maximum of the density on a bond between two like atoms of a non-metal or metalloid to those atoms.", "Electrons between the atoms, as in an electride, count as an atom's unless the density has a maximum there.", "The remaining notes are on the crystal's structure and ground state.", "r²SCAN+U can choose the wrong magnetic order, or give one to a crystal that really has none."], "caution": "The crystal's structure or ground state is in some doubt; see the notes after the results.", "values": {"mean_charges_e": {"Zn": 1.48, "Ni": 1.58, "Ti": 2.49, "P": 3.9, "O": -1.44}, "charges_of_unlike_sites_e": {"O1": -1.43, "O2": -1.48, "O3": -1.42, "O4": -1.41}, "mean_basin_volumes_Å3": {"Zn": 10.0, "Ni": 7.7, "Ti": 6.8, "P": 2.8, "O": 14.9}}, "structure": {"cell": {"a": 8.508, "c": 20.428}, "sites": [["Zn", "6a", 0, 0, -0.0002], ["Ni", "6a", 0, 0, 0.1389], ["Ti", "6a", 0, 0, 0.354], ["P", "18b", 0.0389, 0.3741, 0.4127], ["O", "18b", 0.0058, 0.192, 0.8075], ["O", "18b", 0.0219, 0.1847, 0.4216], ["O", "18b", 0.1325, 0.4697, 0.3504], ["O", "18b", 0.1689, 0.4858, 0.74]], "relaxed_in": "r²SCAN+U (U = 2.4 eV on Ni and 1.4 eV on Ti)", "starting_structure": "a calculated one from the Alexandria database"}, "ground_state": {"method": "r²SCAN+U", "program": "our DFT code", "energy_above_hull_meV_per_atom": 75, "magnetic_order": "ferromagnetic"}, "notes_on_the_results": {"notes": ["The remaining notes are on the crystal's structure and ground state.", "A distortion to a lower symmetry shifts atoms by up to 0.02 Å, which is averaged out in the structure that is given.", "The crystal comes out as a metal with its U, which suits insulators: a U favours moments, and an order of charges or orbitals that would open a gap can be missed."]}, "run_times": {"this_property": ["Our DFT code, r²SCAN+U single point with Bader charges (36 atoms, 6×6×6 k-mesh, spin-polarised): 5.6 min on 16 vCPUs (AMD EPYC)."]}}